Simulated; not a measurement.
{"reaction": "[GaCl₅]²⁻ + Cl⁻ ⇌ [GaCl₆]³⁻", "what": "Binding of Cl⁻, to give Ga(III) with 6 × chloride, at a net charge of −3", "ligand": {"name": "chloride", "as_a_neutral_molecule": "HCl", "SMILES_without_its_movable_protons,_and_with_its_donors_numbered": "[Cl-:1]"}, "about": "An equilibrium in water at 25 °C and infinite dilution, of the sort that decides what wet etches, cleans and polishes dissolve and keep in solution. A complex here has one central atom, and is given in its lowest form found, with whatever number of bound waters that has. Ions and ligands are crossed to fill series, so many of these species would really precipitate, polymerise or react further, or form too slowly to be seen, and none of that is considered.", "series": ["Binding of Cl⁻, to give M(III) with 6 × chloride, at a net charge of −3", "Binding of L, with a charge of −1, to give Ga(III) with 6 × L, at a net charge of −3", "Binding of Cl⁻, to give Ga(III) with n × chloride, at a net charge of +3 − n"], "method": {"solvent": "There are two models of the water, both inside a continuum. The fuller one gives each solute 12 explicit outer waters, beyond any that are bound to its centre. The other has no outer waters. The continuum has no hydrogen bonds, and hydrates small or highly charged ions too weakly, so without outer waters a reaction that neutralises charge is often too favourable by many powers of ten.", "structures": "The learned potential OrbMol-v2, with a cheap continuum and corrections from DFT, searched the number of bound waters, the donors, the protons' places, the shape and the conformation. The lowest forms were then relaxed in B3LYP-D4 by PySCF, in C-PCM water with SMD's radii, with def2-SVP on H to F, def2-TZVP on heavier atoms (less the main groups' f functions), and diffuse functions on N, chalcogens and halogens. They were ranked by their free energy in ωB97M-V, the main method, less 8 kJ/mol for each bound water, which is our estimate of its gain from outer waters. The lowest was given outer waters, as were any close second and any likely form with one or two more bound waters, which may last only among outer ones. The lowest of those was then taken, by that method and the potential's vibrations, or by DFT's own where those were in doubt. It's used in every method. The model with no outer waters uses the form from which that cluster was begun, which needn't be its own lowest. Except under its clusters, a species is described below as it is with no outer waters.", "outer_waters": "The learned potential searched about 250 arrangements of the outer waters on that form, and B3LYP-D4 relaxed the whole of the likeliest cluster in which the solute keeps its protons and ligands. Its vibrations are from one-sided differences of DFT's forces, less the potential's estimate of their anharmonic error. A solute X has the chemical potential of X(H₂O)₁₂, less that of (H₂O)₁₂ at a twelfth of the liquid's concentration. One minimum so stands for the liquid's many arrangements. Bound waters may come off as it relaxes, which leaves more than 12 outer ones, and those further ones are subtracted at water's own chemical potential. The solute's conformation isn't searched again among the waters, so it may keep an inner hydrogen bond that they would really open. A free ligand, or an ion with only water's ligands, usually has the mean of two or three independent searches. Any CCSD(T) value with outer waters is ωB97M-V's, plus what CCSD(T) changes in the reaction without them, in which each proton is for this counted as H₃O⁺ less H₂O. There is none if a species has another form among the waters.", "free_energies": "All methods share the terms for nuclear motion: a rigid rotor with B3LYP-D4's unscaled harmonic vibrations, from differences of its forces, with Grimme's free-rotor entropy for modes under about 100 cm⁻¹. Small imaginary wavenumbers, which waters' nearly free turns often give, count as real. The terms include the spin's multiplicity and the symmetry number, which for a complex and its clusters is that of its donors on the nearest ideal polyhedron, halved if it's chiral and its ligand isn't. A linear complex has the whole molecule's, if that is larger. Other forms, conformers and orbital degeneracy aren't counted. Solutes are at 1 mol/L, and water is the pure liquid.", "energies": "Final energies are single points by PySCF, in the def2-TZVPD basis with density fitting, in SMD's continuum of water at 25 °C, with SMD18's radii for Br and I and at least 2 Å for each metal. Elements past Kr have def2's scalar-relativistic core potentials, and there is no other relativity, no spin–orbit coupling and no counterpoise correction. The second continuum is C-PCM, with 1.2 times the van der Waals radii (1.32 Å for H, and at least 2.4 Å for metals) and no surface tensions. The values in a vacuum are on the same structures. There most ions with two or more negative charges don't bind their last electrons, which only the basis holds in.", "water": "With outer waters, a water molecule's chemical potential is the step from (H₂O)₁₂ to (H₂O)₁₃, by the means of about 16 searches of each. Without them, it's that of one molecule in the continuum, at 55.34 mol/L.", "properties": "Charges, spins and Wiberg's bond orders are of ωB97M-V's orbitals in SMD, in intrinsic atomic orbitals that are built on the free atoms' Hartree–Fock orbitals. The frontier levels are that calculation's too, where the lowest empty one is often a diffuse state, and the dipole is about the centre of mass.", "tests": "Of 464 species that were searched again with twice the starts, 13 came out over 14 kJ/mol lower with outer waters, which is 2.5 powers of ten in a constant, and 13 as much higher. The largest fall was 25 kJ/mol. Of 925 searches of outer waters on ions that had several, 1 ended over 25 kJ/mol above their middle one, or the lower of two. Such a stray is left out, but wouldn't be noticed in a complex with a ligand, which nearly always has only one. In 189 reactions with no outer waters, ωB97M-V/def2-QZVPPD was 2.9 kJ/mol from the main method on average (4.2% of their free energies' mean size). In 189 reactions with no outer waters, ωB97M-V by Psi4 was 0.9 kJ/mol from the main method on average (1.3% of their free energies' mean size).", "runs": "The runs below include those on rival forms, whose warnings needn't apply to the forms that are used."}, "doubts": ["Some of these results are doubtful; see the notes after them."], "results": [{"model": "with 12 outer waters", "equation": "[GaCl₅]²⁻ + Cl⁻ ⇌ [GaCl₆]³⁻", "known_error": "Against 553 binding constants that were measured, or follow from measured constants, ωB97M-V's values with 12 outer waters were 2.5 powers of ten off on average (50% of their mean size), with a mean error of +1.8. The other methods' average misses were: PBE0-D3(BJ) 3.3, r²SCAN-D4 2.9, CCSD(T) 2.5 (on 131). Between like-charged cases that differ only in the ion or the ligand, the 2741 changes were off by 67% of their measured mean size, and 92% of the 1754 of a power of ten or more had the right sign. Within one oxidation state, the 2708 changes were off by 67% of their measured mean size, and 92% of the 1736 of a power of ten or more had the right sign. The check of ωB97M-V, whose marks were 2 powers of ten, 50% and 85%, was missed. For the 270 with a ligand that we class, like this one, as binding by one donor, the mean error was +0.3, with a standard deviation of 1.9. For the 7 with this ion, the mean error was +3.3, with a standard deviation of 3.2. For the 39 with this ligand, the mean error was −1.0, with a standard deviation of 2.0. Too few have this case's charges to give an error for those.", "scatter": "Independent searches of one solute's outer waters scatter by about 6 kJ/mol, which here is a standard deviation of about 1.5 in the value.", "log₁₀ K of binding": {"ωB97M-V": -9.3, "PBE0-D3(BJ)": -10.2, "r²SCAN-D4": -9.6}, "agreement": "The 3 methods agree in sign, and span 0.9, or 10% of ωB97M-V's value. They share the structures and the model of the water, whose errors aren't in that spread."}, {"model": "with no outer waters", "equation": "[GaCl₅]²⁻ + Cl⁻ ⇌ [GaCl₆]³⁻", "known_error": "Against 553 binding constants that were measured, or follow from measured constants, ωB97M-V's values with no outer waters were 9.3 powers of ten off on average (185% of their mean size), with a mean error of +9.3. The other methods' average misses were: PBE0-D3(BJ) 10.0, r²SCAN-D4 10.1, LC-ωPBE-D3(BJ) 10.4, CCSD(T) 9.1 (on 188). Between like-charged cases that differ only in the ion or the ligand, the 2741 changes were off by 121% of their measured mean size, and 93% of the 1754 of a power of ten or more had the right sign. Within one oxidation state, the 2708 changes were off by 120% of their measured mean size, and 93% of the 1736 of a power of ten or more had the right sign. The check of ωB97M-V, whose marks were 2 powers of ten, 50% and 85%, was missed. For the 270 with a ligand that we class, like this one, as binding by one donor, the mean error was +6.9, with a standard deviation of 5.1. For the 7 with this ion, the mean error was +16.2, with a standard deviation of 8.6. For the 39 with this ligand, the mean error was +8.3, with a standard deviation of 4.2. Too few have this case's charges to give an error for those.", "log₁₀ K of binding": {"ωB97M-V": -9.4, "PBE0-D3(BJ)": -10.4, "r²SCAN-D4": -9.5, "LC-ωPBE-D3(BJ)": -11.3}, "agreement": "The 4 methods agree in sign, and span 1.9, or 20% of ωB97M-V's value. They share the structures and the model of the water, whose errors aren't in that spread.", "in_another_continuum": {"ωB97M-V in C-PCM": -6.1}}], "free_energy's_parts_kJ_per_mol": {"ωB97M-V energy in a vacuum": 558.6, "ωB97M-V SMD solvation": -533.0, "B3LYP-D4 nuclear motion, with spin and symmetry": 28.1, "total with no outer waters": 53.7, "ωB97M-V change to the model with outer waters": -0.4, "total with 12 outer waters": 53.3}, "species": [{"species": "[GaCl₅]²⁻", "spin": "singlet", "coordination_number": 5, "shape": "trigonal bipyramidal", "bonds_to_the_centre": [{"donor": "Cl", "B3LYP-D4_lengths_Å": [2.284, 2.284, 2.285, 2.446, 2.447], "ωB97M-V_bond_orders": [0.71, 0.71, 0.71, 0.55, 0.55]}], "ωB97M-V_charges_e": {"Ga": 0.67, "Cl, on average": -0.53}, "ωB97M-V_levels_eV": {"highest filled": -9.205, "lowest empty": 0.462}, "ωB97M-V_dipole_D": 0.01, "ωB97M-V_SMD_solvation_energy_kJ_per_mol": -685.3, "B3LYP-D4_zero_point_energy_kJ_per_mol": 13.0, "B3LYP-D4_symmetric_stretch_of_the_bonds_to_the_centre_cm⁻¹": 284, "symmetry_number": 6, "searched": {"relaxations by the learned potential": 352, "constitutions ranked by DFT": 4, "forms that DFT began to relax": 4}, "other_forms": [{"form": "[GaCl₅(H₂O)]²⁻", "spin": "singlet", "shape": "octahedral", "donors": {"Cl": 5, "H₂O": 1}, "free_energy_above_it_with_no_outer_waters_kJ_per_mol": {"ωB97M-V": 23.4, "PBE0-D3(BJ)": 28.6, "r²SCAN-D4": 21.9, "LC-ωPBE-D3(BJ)": 30.8}}], "its_clusters_with_outer_waters": [{"hydrogen_bonds_given_to_the_outer_waters": 0, "hydrogen_bonds_taken_from_them": 8, "ωB97M-V_charge_on_them_e": -0.38, "B3LYP-D4_bonds_to_the_centre_Å": {"Cl": [2.248, 2.25, 2.257, 2.431, 2.558]}, "ωB97M-V_chemical_potential_less_that_with_no_outer_waters_kJ_per_mol": -5.9}]}, {"species": "Cl⁻", "spin": "singlet", "ωB97M-V_most_negative_donor's_charge_e": -1.0, "ωB97M-V_levels_eV": {"highest filled": -8.9, "lowest empty": 2.17}, "ωB97M-V_dipole_D": 0.0, "ωB97M-V_SMD_solvation_energy_kJ_per_mol": -269.7, "B3LYP-D4_zero_point_energy_kJ_per_mol": 0.0, "symmetry_number": 1, "its_clusters_with_outer_waters": [{"hydrogen_bonds_given_to_the_outer_waters": 0, "hydrogen_bonds_taken_from_them": 4, "ωB97M-V_charge_on_them_e": -0.25, "ωB97M-V_chemical_potential_less_that_with_no_outer_waters_kJ_per_mol": -32.2}, {"hydrogen_bonds_given_to_the_outer_waters": 0, "hydrogen_bonds_taken_from_them": 4, "ωB97M-V_charge_on_them_e": -0.27, "ωB97M-V_chemical_potential_less_that_with_no_outer_waters_kJ_per_mol": -30.5}, {"hydrogen_bonds_given_to_the_outer_waters": 0, "hydrogen_bonds_taken_from_them": 4, "ωB97M-V_charge_on_them_e": -0.26, "ωB97M-V_chemical_potential_less_that_with_no_outer_waters_kJ_per_mol": -31.9}]}, {"species": "[GaCl₆]³⁻", "spin": "singlet", "coordination_number": 6, "shape": "octahedral", "bonds_to_the_centre": [{"donor": "Cl", "B3LYP-D4_lengths_Å": [2.441, 2.441, 2.446, 2.447, 2.448, 2.45], "ωB97M-V_bond_orders": [0.55, 0.55, 0.55, 0.55, 0.55, 0.55]}], "ωB97M-V_charges_e": {"Ga": 0.61, "Cl, on average": -0.6}, "ωB97M-V_levels_eV": {"highest filled": -8.684, "lowest empty": 0.534}, "ωB97M-V_dipole_D": 0.02, "ωB97M-V_SMD_solvation_energy_kJ_per_mol": -1488.0, "B3LYP-D4_zero_point_energy_kJ_per_mol": 14.0, "B3LYP-D4_symmetric_stretch_of_the_bonds_to_the_centre_cm⁻¹": 247, "symmetry_number": 24, "searched": {"relaxations by the learned potential": 352, "constitutions ranked by DFT": 2, "forms that DFT began to relax": 1}, "B3LYP-D4_harmonic_wavenumbers_cm⁻¹": "96 98 103 129 131 147 148 151 163 163 164 199 201 206 247", "B3LYP-D4_atoms_Å": "Ga 0.000 0.000 0.000; Cl 0.415 -1.638 1.771; Cl -0.414 1.638 -1.773; Cl -1.844 -1.369 -0.827; Cl -1.548 1.200 1.464; Cl 1.844 1.369 0.827; Cl 1.549 -1.200 -1.466", "its_clusters_with_outer_waters": [{"hydrogen_bonds_given_to_the_outer_waters": 0, "hydrogen_bonds_taken_from_them": 11, "ωB97M-V_charge_on_them_e": -0.61, "B3LYP-D4_bonds_to_the_centre_Å": {"Cl": [2.395, 2.426, 2.44, 2.44, 2.441, 2.441]}, "ωB97M-V_chemical_potential_less_that_with_no_outer_waters_kJ_per_mol": -37.8}], "the_first_cluster's_B3LYP-D4_atoms_Å": "Ga 0.000 0.000 0.000; Cl 0.351 -1.125 2.138; Cl -0.395 1.162 -2.057; Cl -2.272 -0.891 0.021; Cl -0.683 1.975 1.260; Cl 2.288 0.847 0.015; Cl 0.709 -1.964 -1.234; O -3.572 1.238 -1.961; H -2.635 1.387 -2.208; H -3.483 0.460 -1.374; O -3.570 2.950 0.252; H -3.662 2.423 -0.575; H -2.683 2.693 0.579; O -3.537 -0.436 2.931; H -3.092 -0.605 2.074; H -2.869 0.067 3.451; O 2.853 -5.720 -1.492; H 3.377 -6.338 -0.960; H 3.238 -4.828 -1.302; O 1.354 -4.184 2.200; H 0.984 -3.277 2.180; H 1.035 -4.581 1.354; O 0.438 -5.059 -0.270; H 0.338 -4.139 -0.585; H 1.259 -5.374 -0.719; O 4.616 -0.634 -1.698; H 4.407 -1.563 -1.458; H 3.895 -0.132 -1.270; O 3.974 -3.346 1.790; H 3.897 -2.404 2.072; H 3.078 -3.718 1.976; O 3.649 -3.154 -0.899; H 2.753 -2.757 -0.952; H 3.825 -3.216 0.078; O 3.481 -0.695 2.544; H 3.442 -0.161 1.726; H 2.528 -0.862 2.696; O -5.226 1.673 2.130; H -4.666 2.135 1.465; H -4.669 0.919 2.429; O -1.571 1.098 4.195; H -1.962 1.918 4.535; H -1.187 1.350 3.328"}], "notes_on_the_results": {"doubts": ["[GaCl₅]²⁻: Other clusters with outer waters were dropped as DFT relaxed them (in 4 attempts, a ligand came off the centre), so any that lasted may be untypical."]}, "run_times": ["a search by a learned potential (OrbMol-v2, with a cheap continuum), with single points by B3LYP-D4 in C-PCM water in PySCF, 3 runs (3 to 7 atoms): 18 to 86 s each on 8 vCPUs (AMD EPYC).", "relaxation of the likeliest forms by B3LYP-D4 in C-PCM water, in PySCF, 3 runs (6 to 9 atoms): 45 to 143 s each on 8 vCPUs (AMD EPYC).", "a search by a learned potential (OrbMol-v2, with a cheap continuum), with single points and forces by B3LYP-D4 in C-PCM water in PySCF, 2 runs (7 to 9 atoms): 66 to 98 s each on 8 vCPUs (AMD EPYC, Intel Xeon).", "relaxation of the likeliest forms by B3LYP-D4 in C-PCM water, in PySCF (3 atoms): 17 s on 4 vCPUs (AMD EPYC).", "vibrations by B3LYP-D4 in C-PCM water, in PySCF, 2 runs (3 to 6 atoms): 5 to 167 s each on 4 vCPUs (AMD EPYC, Intel Xeon).", "def2-TZVPD single points in PySCF, in four functionals in SMD water, and in ωB97M-V also in C-PCM and a vacuum, 5 runs (1 to 9 atoms): 9 to 253 s each on 4 vCPUs (AMD EPYC).", "vibrations by B3LYP-D4 in C-PCM water, in PySCF, 2 runs (7 to 9 atoms): 91 to 139 s each on 16 vCPUs (AMD EPYC, Intel Xeon).", "a search for forms with more bound waters by a learned potential (OrbMol-v2, with a cheap continuum), with single points by B3LYP-D4 in C-PCM water in PySCF (9 atoms): 31 s on 8 vCPUs (AMD EPYC).", "a search of outer waters by a learned potential (OrbMol-v2, with a cheap continuum), 5 runs (37 to 43 atoms): 419 to 623 s each on 32 vCPUs (AMD EPYC).", "relaxation with outer waters by B3LYP-D4 in C-PCM water, in PySCF, 5 runs (37 to 43 atoms): 310 to 1,240 s each on 16 vCPUs (AMD EPYC, Intel Xeon).", "vibrations with outer waters by B3LYP-D4 in C-PCM water, in PySCF, 7 runs (37 to 43 atoms): 642 to 2,480 s each on 32 vCPUs (AMD EPYC).", "def2-TZVPD single points in PySCF, in three functionals in SMD water, 2 runs (42 to 43 atoms): 633 to 664 s each on 16 vCPUs (AMD EPYC).", "single point by B3LYP-D4 in C-PCM water, in PySCF (1 atoms): 11 s on 4 vCPUs (AMD EPYC).", "def2-TZVPD single points in PySCF, in three functionals in SMD water, 3 runs (37 atoms): 535 to 639 s each on 8 vCPUs (AMD EPYC, Intel Xeon)."]}